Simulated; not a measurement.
{"material": "Fm-3m ThN(100) on R-3 Pd₂₀Te₇(11-20)", "family": "joints between two conductors", "design": {"substrate": "Pd20Te7", "film": "ThN", "fit": 1}, "method": "One abrupt interface between two stoichiometric slabs in vacuum, at 0 K, with the film strained to the substrate. Indices are on the axes of each space group's standard setting. Each crystal was relaxed beforehand in r²SCAN+rVV10 in VASP. The learned potential PET-MAD ranked its faces and endings, and with D3 chose the arrangement, and but for magnetic metals and some other magnets set the film's thinning and inner displacements and each slab's far face, which DFT holds as they are. r²SCAN+rVV10 in our DFT code (PAW, 480 eV, dipole correction) relaxed up to 6 Å on each side of the interface, and the same atoms of each slab alone, for up to three pairs of endings. The values are those of the pair with the highest work of separation less the cost of its two cuts, which is the potential's less what the bare slabs gain in DFT.", "check_against_measurements": {"summary": "The works were compared with published values for 30 pairs. The 6 pairs of solid elements, whose values rest on estimated surface energies, were 0.27 J/m² off (root mean square), but the 24 of a metal on a carbide, nitride or boride, mostly measured as liquid drops and then raised by 28% (the median by which the solid metals' calculated surface energies exceed their liquids' measured surface tensions), were 1.3 J/m² too high on average, and their differences hardly beat predicting none (1.15 against 1.26 J/m²). The work functions of 41 faces, nearly all of elements, were 0.31 eV off, and 0.11 eV too low on average. Works between other compounds, and the distance, are unchecked. About a fifth of the library was added after this comparison: most of its magnets, ordered alloys and semimetals, every crystal of over 24 atoms, and those with Pr, Nd or a noble gas.", "properties": {"work of separation": {"bar": "missed, with an error in a change of 1.18 J/m², against a bar of 0.45 and 1.44 for predicting no change", "least_change_taken_as_resolved": "1.45 J/m²"}, "contact potential": {"bar": "missed, with an error in a change of 0.41 eV, against a bar of 0.30 and 0.82 for predicting no change", "least_change_taken_as_resolved": "0.45 eV"}}}, "warnings": ["Only those faces of Pd₂₀Te₇ that have small cells were tried, so it may have one of lower energy.", "Nothing tests how far the two crystals would react in time, or whether this interface could be grown. Other faces, endings or oxygen contents can give very different values."], "caution": "Some of these results are doubtful; see the notes after them.", "substrate": {"formula": "Pd20Te7", "space_group": "R-3", "lattice_lengths_A": [11.879, 11.879, 11.262], "face": "(11-20)", "cells_in_the_ending": 1, "outer_planes_before_relaxing": "Pd₂Te, Pd₃ at 0.6 Å, PdTe at 0.9 Å, Pd at 1.2 Å", "on_the_relaxed_bare_face": "each element's outermost atom lies at a depth of 0.0 Å for Te and 0.3 Å for Pd", "bare_work_function_eV": 4.9}, "film": {"formula": "ThN", "space_group": "Fm-3m", "lattice_lengths_A": [5.16, 5.16, 5.16], "face": "(100)", "cells_in_the_ending": 1, "outer_planes_before_relaxing": "ThN, ThN at 2.6 Å", "on_the_relaxed_bare_face": "each element's outermost atom lies at a depth of 0.0 Å for Th and 0.0 Å for N", "note": "The lattice lengths are the unstrained crystal's, and the bare levels the strained film's.", "bare_work_function_eV": 2.65}, "fit": "12 cells of ThN(100) on 2 of Pd₂₀Te₇(11-20), with [01-2] along [0001], in 154.5 Å² and 228 atoms; the film is strained by +1.2% and −4.4% in the plane and +1.6% along its normal", "values": {"work_of_separation_J_per_m2": 2.72, "shortest_distance_across_A": 2.18, "contact_potential_eV": -2.26}, "standard_errors": {}, "definitions": {"work_of_separation_J_per_m2": "The energy to part the interface into two relaxed slabs, with the film still strained.", "shortest_distance_across_A": "The shortest distance between an atom of the substrate and one of the film.", "contact_potential_eV": "The film's work function less the substrate's, on the bare faces that join."}, "search": ["the learned potential PET-MAD, with D3's dispersion, relaxed 30 placings of 3 pairs of endings, and has a work of separation of 2.72 J/m² for this one", "Pd₂₀Te₇ ends, before relaxing and in one cell of its face, in Pd₂Te, Pd₃ at 0.6 Å, PdTe at 0.9 Å, Pd at 1.2 Å", "ThN ends, before relaxing and in one cell of its face, in ThN, ThN at 2.6 Å"], "other_endings": ["in the same DFT with Pd₂₀Te₇ ending in Pd₂Te, Pd₂Te at 1.0 Å, Pd₃ at 1.4 Å, PdTe at 1.8 Å, which ranks 0.18 J/m² behind: contact potential −2.08 eV and work of separation 2.56 J/m², with a bare work function of 4.73 eV for Pd₂₀Te₇ and N–Pd nearest across (its joined cell's furthest atom, of Pd, moved 1.88 Å; less sure, for a rearranged joined cell)", "in the same DFT with Pd₂₀Te₇ ending in Pd₂Te, Pd₂Te at 0.7 Å, Pd₂Te at 1.6 Å, Pd₃ at 2.1 Å, which ranks 0.29 J/m² behind: contact potential −2.11 eV and work of separation 2.43 J/m², with a bare work function of 4.75 eV for Pd₂₀Te₇ and N–Pd nearest across (its joined cell's furthest atom, of Pd, moved 1.80 Å; less sure, for a rearranged joined cell and a slab that may have changed form)"], "bonding": "shortest distance across 2.18 Å (N–Pd, the film's atom first); contacts within 1.17 times their covalent radii and 0.7 Å of both atoms' shortest: N–Pd 2.6 per nm² at 2.18–2.31 Å, Th–Pd 12.9 per nm² at 2.68–3.49 Å, Th–Te 4.5 per nm² at 3.21–3.64 Å", "structure": {"cell_A": [[5.408, 9.879, 0.0], [-10.23, 9.879, 0.0], [0.0, 0.0, 38.4]], "symbols": "Te Pd Pd Pd Pd Te Pd Pd Te Pd Pd Pd Te Pd Pd Pd Pd Te Pd Pd Te Pd Pd Pd Te Pd Pd Te Pd Pd Pd Pd Te Pd Pd Te Pd Pd Pd Te Pd Pd Pd Pd Te Pd Pd Te Pd Pd Pd Te Pd Pd Te Pd Pd Pd Pd Te Pd Pd Te Pd Pd Pd Te Pd Pd Pd Pd Te Pd Pd Te Pd Pd Pd Te Pd Pd Te Pd Pd Pd Pd Te Pd Pd Te Pd Pd Pd Te Pd Pd Pd Pd Te Pd Pd Te Pd Pd Pd Te Pd Pd Th N Th N Th N Th N Th N Th N Th N Th N Th N Th N Th N Th N Th N Th N Th N Th N Th N Th N Th N Th N Th N Th N Th N Th N Th N Th N Th N Th N Th N Th N Th N Th N Th N Th N Th N Th N Th N Th N Th N Th N Th N Th N Th N Th N Th N Th N Th N Th N Th N Th N Th N Th N Th N Th N Th N Th N Th N Th N Th N Th N", "substrate_atoms": 108, "positions_from_the_learned_potential_A": [[1.38, 3.32, 7.41], [-7.2, 15.1, 8.08], [-0.07, 1.16, 7.87], [-3.39, 13.8, 8.33], [1.65, 9.19, 8.4], [-5.04, 11.55, 8.16], [0.27, 6.45, 8.98], [-4.96, 16.37, 9.15], [-1.08, 8.84, 8.76], [-7.92, 11.36, 9.27], [4.26, 9.23, 9.67], [-5.76, 13.56, 9.76], [2.72, 7.1, 9.79], [1.43, 4.11, 10.04], [-2.84, 11.91, 10.37], [0.65, 8.72, 10.82], [-5.57, 10.92, 10.75], [-3.57, 14.84, 10.84], [-1.82, 7.75, 11.53], [-6.23, 15.49, 11.75], [-7.36, 12.79, 11.83], [1.16, 6.12, 12.03], [-8.7, 10.6, 12.14], [3.18, 8.27, 12.22], [-3.58, 10.69, 12.46], [0.32, 3.4, 12.67], [-4.92, 13.14, 12.7], [0.17, 8.22, 13.36], [-6.21, 10.51, 13.49], [-1.24, 5.77, 13.5], [-4.72, 18.93, 14.08], [-7.69, 14.32, 14.07], [-6.15, 16.47, 14.2], [-8.92, 11.62, 14.77], [-3.96, 11.49, 15.02], [0.07, 4.1, 15.2], [0.99, 6.58, 15.31], [-5.15, 14.2, 15.37], [3.0, 8.67, 15.33], [-6.47, 11.95, 15.82], [0.31, 9.32, 15.78], [-4.13, 17.0, 15.97], [1.18, 2.9, 18.8], [-7.49, 14.66, 17.52], [-9.68, 10.75, 17.19], [-1.4, 2.65, 17.6], [-4.69, 10.18, 17.59], [2.08, 7.44, 17.65], [-7.16, 10.71, 18.48], [0.05, 5.19, 17.76], [-5.33, 12.88, 18.02], [-5.06, 15.6, 17.93], [-0.45, 7.89, 18.1], [4.52, 8.7, 17.72], [-1.03, 13.2, 7.41], [-4.78, 5.22, 8.08], [-2.48, 11.04, 7.87], [-0.98, 3.92, 8.33], [-6.16, 9.19, 8.4], [2.78, 11.55, 8.16], [-2.14, 16.33, 8.98], [-2.55, 6.49, 9.15], [-8.9, 8.84, 8.76], [-0.1, 11.36, 9.27], [-3.56, 9.23, 9.67], [-3.35, 3.68, 9.76], [-5.09, 7.1, 9.79], [-0.98, 13.99, 10.04], [-0.43, 2.03, 10.37], [-7.17, 8.72, 10.82], [2.25, 10.92, 10.75], [-1.16, 4.96, 10.84], [-4.24, 17.63, 11.53], [-3.82, 5.61, 11.75], [0.46, 12.79, 11.83], [-1.25, 16.0, 12.03], [-0.88, 10.6, 12.14], [-4.64, 8.27, 12.22], [4.24, 10.69, 12.46], [-2.09, 13.27, 12.67], [-2.51, 3.26, 12.7], [-7.65, 8.22, 13.36], [1.63, 10.46, 13.49], [-3.66, 15.64, 13.47], [-2.32, 9.02, 14.07], [0.14, 14.18, 14.1], [-3.84, 6.47, 14.2], [-1.09, 11.56, 14.79], [-1.5, 1.48, 14.99], [-2.46, 13.89, 15.23], [-1.38, 16.33, 15.22], [-2.68, 4.17, 15.33], [-4.91, 8.65, 15.14], [1.43, 11.83, 15.93], [-7.74, 9.3, 15.79], [-1.96, 7.03, 15.98], [-0.51, 13.29, 16.9], [-5.2, 5.61, 18.23], [-2.26, 9.74, 16.73], [-2.76, 12.22, 17.97], [2.27, 10.22, 17.85], [-6.17, 7.89, 17.43], [-0.45, 10.7, 18.52], [-2.45, 15.05, 17.9], [1.44, 12.84, 18.73], [-2.57, 5.25, 17.85], [-3.17, 17.94, 18.59], [-3.34, 7.94, 18.62], [-1.21, 8.15, 30.99], [-1.17, 10.62, 30.9], [-1.16, 10.61, 28.42], [-1.22, 8.15, 28.57], [-1.22, 8.15, 25.89], [-1.17, 10.62, 25.89], [-1.17, 10.66, 23.27], [-1.21, 8.18, 23.24], [-1.21, 8.19, 20.66], [-1.3, 10.68, 20.89], [-3.77, 10.61, 30.99], [-3.72, 13.09, 30.9], [-3.72, 13.08, 28.42], [-3.77, 10.62, 28.57], [-3.77, 10.62, 25.89], [-3.73, 13.09, 25.89], [-3.73, 13.07, 23.31], [-3.78, 10.64, 23.28], [-3.78, 10.74, 20.35], [-3.77, 13.1, 20.98], [-1.11, 13.08, 30.99], [-1.07, 15.56, 30.9], [-1.07, 15.55, 28.42], [-1.12, 13.09, 28.57], [-1.12, 13.09, 25.89], [-1.07, 15.56, 25.89], [-1.05, 15.54, 23.34], [-1.12, 13.09, 23.33], [-1.1, 13.13, 20.27], [-1.08, 15.55, 20.99], [-3.86, 5.68, 30.99], [-3.82, 8.15, 30.9], [-3.82, 8.14, 28.42], [-3.87, 5.68, 28.57], [-3.87, 5.68, 25.89], [-3.82, 8.15, 25.89], [-3.81, 8.2, 23.32], [-3.87, 5.69, 23.26], [-3.83, 5.66, 20.73], [-3.83, 8.21, 20.9], [-6.32, 13.08, 30.99], [-6.28, 15.56, 30.9], [-6.28, 15.55, 28.42], [-6.33, 13.09, 28.57], [-6.33, 13.09, 25.89], [-6.28, 15.56, 25.89], [-6.32, 15.55, 23.3], [-6.35, 13.09, 23.21], [-6.43, 13.14, 20.52], [-6.5, 15.55, 20.98], [-3.67, 15.55, 30.99], [-3.63, 18.03, 30.9], [-3.62, 18.02, 28.42], [-3.68, 15.56, 28.57], [-3.68, 15.56, 25.89], [-3.63, 18.03, 25.89], [-3.63, 18.0, 23.33], [-3.67, 15.55, 23.23], [-3.56, 15.51, 20.64], [-3.71, 17.97, 20.9], [-6.42, 8.15, 30.99], [-6.38, 10.62, 30.9], [-6.38, 10.61, 28.42], [-6.43, 8.15, 28.57], [-6.43, 8.15, 25.89], [-6.38, 10.62, 25.89], [-6.38, 10.62, 23.29], [-6.41, 8.16, 23.2], [-6.31, 8.15, 20.57], [-6.34, 10.63, 20.91], [1.35, 5.68, 30.99], [1.39, 8.15, 30.9], [1.39, 8.14, 28.42], [1.34, 5.68, 28.57], [1.34, 5.68, 25.89], [1.39, 8.15, 25.89], [1.41, 8.14, 23.33], [1.32, 5.68, 23.29], [1.27, 5.74, 20.44], [1.48, 8.15, 21.01], [4.0, 8.15, 30.99], [4.05, 10.62, 30.9], [4.05, 10.61, 28.42], [4.0, 8.15, 28.57], [4.0, 8.15, 25.89], [4.04, 10.62, 25.89], [4.05, 10.6, 23.32], [4.01, 8.13, 23.23], [3.99, 8.05, 20.45], [4.09, 10.6, 20.95], [-8.98, 10.61, 30.99], [1.29, 3.21, 30.9], [1.3, 3.2, 28.42], [-8.99, 10.62, 28.57], [-8.99, 10.62, 25.89], [1.29, 3.21, 25.89], [1.27, 3.21, 23.32], [-8.98, 10.6, 23.19], [-9.08, 10.51, 20.64], [1.27, 3.28, 20.98], [1.45, 10.61, 30.99], [1.49, 13.09, 30.9], [1.49, 13.08, 28.42], [1.44, 10.62, 28.57], [1.44, 10.62, 25.89], [1.49, 13.09, 25.89], [1.48, 13.06, 23.33], [1.43, 10.61, 23.24], [1.55, 10.55, 20.61], [1.53, 13.08, 20.98], [-1.31, 3.21, 30.99], [-1.26, 5.68, 30.9], [-1.26, 5.67, 28.42], [-1.31, 3.21, 28.57], [-1.31, 3.21, 25.89], [-1.27, 5.68, 25.89], [-1.25, 5.67, 23.35], [-1.32, 3.2, 23.23], [-1.31, 3.24, 20.49], [-1.23, 5.68, 21.03]], "relaxed_positions_A": [[1.38, 3.32, 7.41], [-7.2, 15.1, 8.08], [-0.07, 1.16, 7.87], [-3.39, 13.8, 8.33], [1.65, 9.19, 8.4], [-5.04, 11.55, 8.16], [0.27, 6.45, 8.98], [-4.96, 16.37, 9.15], [-1.08, 8.84, 8.76], [-7.92, 11.36, 9.27], [4.26, 9.23, 9.67], [-5.76, 13.56, 9.76], [2.72, 7.1, 9.79], [1.43, 4.11, 10.04], [-2.84, 11.91, 10.37], [0.65, 8.72, 10.82], [-5.57, 10.92, 10.75], [-3.57, 14.84, 10.84], [-1.82, 7.75, 11.53], [-6.23, 15.49, 11.75], [-7.36, 12.79, 11.83], [1.16, 6.12, 12.03], [-8.7, 10.6, 12.14], [3.18, 8.27, 12.22], [-3.58, 10.69, 12.46], [0.32, 3.4, 12.67], [-4.92, 13.14, 12.7], [0.17, 8.22, 13.36], [-6.2, 10.5, 13.49], [-1.2, 5.78, 13.53], [-4.72, 18.91, 14.08], [-7.69, 14.35, 13.97], [-6.13, 16.51, 14.21], [-8.94, 11.61, 14.79], [-3.96, 11.58, 14.96], [0.13, 4.14, 15.26], [1.17, 6.58, 15.33], [-5.18, 14.21, 15.34], [3.03, 8.76, 15.31], [-6.47, 11.92, 15.85], [0.37, 9.32, 15.73], [-4.01, 16.96, 16.07], [1.18, 3.06, 18.85], [-7.67, 14.27, 16.85], [-9.81, 10.76, 17.25], [-1.29, 2.91, 17.51], [-4.76, 10.29, 17.55], [1.88, 7.72, 17.7], [-7.28, 10.75, 18.36], [0.16, 5.5, 17.85], [-5.35, 12.98, 18.07], [-5.34, 15.61, 17.85], [-0.67, 8.17, 18.08], [4.51, 8.57, 17.69], [-1.03, 13.2, 7.41], [-4.78, 5.22, 8.08], [-2.48, 11.04, 7.87], [-0.98, 3.92, 8.33], [-6.16, 9.19, 8.4], [2.78, 11.55, 8.16], [-2.14, 16.33, 8.98], [-2.55, 6.49, 9.15], [-8.9, 8.84, 8.76], [-0.1, 11.36, 9.27], [-3.56, 9.23, 9.67], [-3.35, 3.68, 9.76], [-5.09, 7.1, 9.79], [-0.98, 13.99, 10.04], [-0.43, 2.03, 10.37], [-7.17, 8.72, 10.82], [2.25, 10.92, 10.75], [-1.16, 4.96, 10.84], [-4.24, 17.63, 11.53], [-3.82, 5.61, 11.75], [0.46, 12.79, 11.83], [-1.25, 16.0, 12.03], [-0.88, 10.6, 12.14], [-4.64, 8.27, 12.22], [4.24, 10.69, 12.46], [-2.09, 13.27, 12.67], [-2.51, 3.26, 12.7], [-7.65, 8.22, 13.36], [1.63, 10.49, 13.48], [-3.66, 15.68, 13.5], [-2.29, 9.07, 14.07], [0.11, 14.21, 14.07], [-3.86, 6.5, 14.18], [-1.09, 11.56, 14.84], [-1.53, 1.57, 14.97], [-2.5, 13.93, 15.19], [-1.32, 16.36, 15.28], [-2.72, 4.27, 15.32], [-4.82, 8.68, 15.21], [1.4, 11.94, 15.93], [-7.77, 9.32, 15.74], [-1.96, 7.09, 15.95], [-0.55, 13.43, 16.85], [-5.27, 5.69, 18.19], [-2.35, 9.79, 16.72], [-2.77, 12.26, 17.98], [2.47, 10.38, 17.77], [-6.23, 8.0, 17.45], [-0.28, 10.93, 18.11], [-2.6, 15.05, 17.93], [1.48, 12.97, 18.71], [-2.51, 5.36, 17.86], [-3.21, 17.88, 18.71], [-3.52, 7.96, 18.68], [-1.27, 8.1, 31.09], [-1.23, 10.57, 31.0], [-1.23, 10.57, 28.53], [-1.28, 8.1, 28.68], [-1.28, 8.1, 25.99], [-1.23, 10.57, 25.99], [-1.24, 10.61, 23.37], [-1.28, 8.13, 23.18], [-1.29, 8.11, 20.69], [-1.35, 10.63, 21.0], [-3.83, 10.57, 31.09], [-3.79, 13.04, 31.0], [-3.78, 13.04, 28.53], [-3.83, 10.57, 28.68], [-3.84, 10.57, 25.99], [-3.79, 13.04, 25.99], [-3.79, 13.04, 23.4], [-3.83, 10.58, 23.32], [-3.81, 10.69, 20.42], [-3.8, 13.04, 21.08], [-1.17, 13.04, 31.09], [-1.13, 15.51, 31.0], [-1.13, 15.51, 28.53], [-1.18, 13.04, 28.68], [-1.18, 13.04, 25.99], [-1.13, 15.51, 25.99], [-1.13, 15.49, 23.41], [-1.17, 13.04, 23.42], [-1.16, 13.08, 20.25], [-1.18, 15.43, 21.07], [-3.93, 5.63, 31.09], [-3.88, 8.1, 31.0], [-3.88, 8.1, 28.53], [-3.93, 5.63, 28.68], [-3.93, 5.63, 25.99], [-3.89, 8.1, 25.99], [-3.88, 8.13, 23.4], [-3.94, 5.63, 23.22], [-3.93, 5.62, 20.72], [-3.86, 8.2, 20.95], [-6.39, 13.04, 31.09], [-6.34, 15.51, 31.0], [-6.34, 15.51, 28.53], [-6.39, 13.04, 28.68], [-6.39, 13.04, 25.99], [-6.35, 15.51, 25.99], [-6.36, 15.51, 23.39], [-6.42, 13.04, 23.18], [-6.46, 13.04, 20.6], [-6.52, 15.51, 21.03], [-3.73, 15.51, 31.09], [-3.69, 17.98, 31.0], [-3.69, 17.98, 28.53], [-3.74, 15.51, 28.68], [-3.74, 15.51, 25.99], [-3.69, 17.98, 25.99], [-3.69, 17.96, 23.39], [-3.73, 15.51, 23.19], [-3.67, 15.45, 20.6], [-3.69, 17.95, 20.97], [-6.48, 8.1, 31.09], [-6.44, 10.57, 31.0], [-6.44, 10.57, 28.53], [-6.49, 8.1, 28.68], [-6.49, 8.1, 25.99], [-6.44, 10.57, 25.99], [-6.43, 10.58, 23.4], [-6.48, 8.11, 23.17], [-6.41, 8.11, 20.66], [-6.37, 10.55, 21.02], [1.29, 5.63, 31.09], [1.33, 8.1, 31.0], [1.33, 8.1, 28.53], [1.28, 5.63, 28.68], [1.28, 5.63, 25.99], [1.33, 8.1, 25.99], [1.34, 8.11, 23.41], [1.27, 5.63, 23.24], [1.24, 5.68, 20.56], [1.39, 8.11, 21.06], [3.94, 8.1, 31.09], [3.98, 10.57, 31.0], [3.99, 10.57, 28.53], [3.94, 8.1, 28.68], [3.93, 8.1, 25.99], [3.98, 10.57, 25.99], [3.98, 10.56, 23.39], [3.95, 8.09, 23.17], [3.94, 8.06, 20.54], [4.0, 10.56, 21.0], [-9.04, 10.57, 31.09], [1.23, 3.16, 31.0], [1.23, 3.16, 28.53], [-9.05, 10.57, 28.68], [-9.05, 10.57, 25.99], [1.23, 3.16, 25.99], [1.21, 3.16, 23.4], [-9.05, 10.56, 23.17], [-9.1, 10.52, 20.65], [1.21, 3.2, 21.03], [1.38, 10.57, 31.09], [1.43, 13.04, 31.0], [1.43, 13.04, 28.53], [1.38, 10.57, 28.68], [1.38, 10.57, 25.99], [1.42, 13.04, 25.99], [1.42, 13.02, 23.39], [1.38, 10.58, 23.17], [1.4, 10.53, 20.55], [1.42, 13.01, 20.99], [-1.37, 3.16, 31.09], [-1.33, 5.63, 31.0], [-1.32, 5.63, 28.53], [-1.37, 3.16, 28.68], [-1.38, 3.16, 25.99], [-1.33, 5.63, 25.99], [-1.32, 5.62, 23.43], [-1.38, 3.15, 23.21], [-1.37, 3.18, 20.54], [-1.29, 5.61, 21.1]], "largest_force_eV_per_A": 0.077}, "notes_on_the_results": {"warnings": ["The joined cell has rearranged, moving an atom of Pd in Pd₂₀Te₇ by 2.4 Å, and another search could end elsewhere.", "In the joined cell, through much of the slab of Pd₂₀Te₇, some distances between neighbours have changed by about 0.4 Å beyond any strain, so it may no longer have the structure that is named."]}, "run_times": ["structure search with the learned potential PET-MAD and D3 (228 atoms): 864 s on 16 vCPUs (AMD EPYC).", "r²SCAN+rVV10 relaxation of a slab in our DFT code, 10 runs (120 to 228 atoms): 1,237 to 13,768 s each on 16 vCPUs (AMD EPYC, Intel Xeon).", "r²SCAN+rVV10 single point of a slab in our DFT code, 3 runs (228 atoms): 2,662 to 4,038 s each on 60 vCPUs (Intel Xeon).", "r²SCAN+rVV10 relaxation of a slab in our DFT code, 3 runs (108 atoms): 256 to 347 s each on 16 vCPUs (AMD EPYC, Intel Xeon).", "r²SCAN+rVV10 single point of a slab in our DFT code, 3 runs (108 atoms): 147 to 202 s each on 16 vCPUs (AMD EPYC).", "r²SCAN+rVV10 single point of a slab in our DFT code (120 atoms): 1,120 s on 16 vCPUs (Intel Xeon)."]}